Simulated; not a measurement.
{"formula": "Cu4AuZn8", "space_group": "I4/mmm", "property": "orbital make-up of the electronic states", "method": {"name": "r²SCAN, with Löwdin's projections of the states", "program": "our DFT code", "known_error": "In our tests on 61 crystals, our DFT code and VASP agreed within 0.05 eV on a centre and 1 point on a share nine times in ten, but another choice of orbitals often changes a share by 10 to 60% of itself, and typically moves a centre by 0.1 eV, or by 0.3 for an early metal's d and 0.7 for a metal's p."}, "notes": ["Our DFT code projects the states on free atoms' orbitals, made orthogonal by Löwdin's method, and our own script averages over energy, so counts and shares are approximate.", "A shell's centre is the mean energy of the middle 80% of its filled states, over all its element's atoms, and its marks are the means around their 10% and 90% points. Its count includes its share of the bonds, so a formally empty shell has one too.", "In our tests against measurement (in arXiv:1505.05245 and arXiv:2007.11150), r²SCAN put the d states of Zn and Cd 1.6 to 3.2 eV too high.", "Energies are from the Fermi level, and states are counted down to −12 eV, or −17 for Zn 3d. A shell may have gaps between its marks, so its centre is a mean and needn't be a level. Weight in a distant band can pull a mark far out, and the centre too.", "Densities of states are of both spins, and are converged to about 5%, except beside narrow peaks and in dips. Those at the Fermi level are averaged over about 0.1 eV, so beside a steep edge they take in its tail.", "These states are calculated without spin–orbit coupling, which would split Au 5d."], "caution": "Some of these results are doubtful; see the notes after them.", "values": {"filled_shells": {"Cu 3d": {"electrons_per_atom": 9.8, "centre_eV": -3.53, "lower_mark_eV": -4.8, "upper_mark_eV": -2.6}, "Au 5d": {"electrons_per_atom": 9.8, "centre_eV": -4.57, "lower_mark_eV": -6.0, "upper_mark_eV": -3.2}, "Zn 3d": {"electrons_per_atom": 10.0, "centre_eV": -7.77, "lower_mark_eV": -8.3, "upper_mark_eV": -7.1}}, "states_at_the_fermi_level_per_eV_per_atom": 0.18, "mean_states_per_eV_per_atom_in_ranges_from_the_fermi_level": {"−1.5 to 0 eV": 0.28, "−0.3 to 0 eV": 0.22, "0 to 0.3 eV": 0.15, "0 to 1.5 eV": 0.21}, "shares_at_the_fermi_level_percent": {"Cu 3d": 8, "Au 5d": 2, "Zn 3d": 1, "the rest": 89}, "states_at_the_fermi_level_per_eV_per_atom_of_its_element": {"Cu 3d": 0.047, "Au 5d": 0.041, "Zn 3d": 0.004}}, "structure": {"cell": {"a": 8.484, "c": 4.932}, "sites": [["Cu", "8f", 0.25, 0.25, 0.25], ["Au", "2a", 0, 0, 0], ["Zn", "8i", 0.3371, 0, 0], ["Zn", "8j", 0.2847, 0.5, 0]], "relaxed_in": "r²SCAN", "starting_structure": "a calculated one from the Alexandria database"}, "ground_state": {"method": "r²SCAN", "program": "our DFT code", "energy_above_hull_meV_per_atom": 63, "magnetic_order": "none"}, "notes_on_the_results": {"notes": ["Within 1.5 eV of the Fermi level the density of states, per eV and atom and averaged over about 0.1 eV, is highest (0.36) at +1.40 eV. Within 1.5 eV of the Fermi level it is lowest (0.13) at +0.40 eV.", "The rest of the states lies in shells that aren't named, such as most elements' outer s, or in no orbital, as between the atoms. At the Fermi level it is so large that the named shells are a poor description. Most metals' empty p shells aren't projected on, so their neighbours' counts and shares take in part of that weight."]}, "run_times": {"this_property": ["Our DFT code, r²SCAN single point with density of states (13 atoms, 8×8×8 k-mesh, 16×16×16 k-mesh for the density of states): 24 s on 16 vCPUs (AMD EPYC)."]}}